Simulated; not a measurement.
{"formula": "SrRhIr", "space_group": "Fd-3m", "property": "random alloy", "of": {"alloy": "Sr(Rh1-xIrx)2", "x": 0.5}, "method": {"name": "r²SCAN on a special quasirandom cell of 48 atoms, at 0 K and without the entropy of mixing", "program": "The DFT code, and icet 4.0 for the arrangement", "known_error": "We have no test on such alloys, and in our tests on eight alloys of two metals, the mixing energy missed the measured or fitted one by 17 meV per atom on average, and by 48 in Cu–Au."}, "notes": ["In our tests on metals, r²SCAN made strong magnets' moments 14% too large on average, and gave moments to many that have no magnetic order, which can also shift a mixing energy.", "The distances are means over each shared site's 6 nearest atoms.", "The formation energy is relative to fcc Sr (ferromagnetic in r²SCAN, unlike the real metal; the moments lower that metal by about 8 meV per Sr atom), fcc Rh and fcc Ir."], "structure": {"origin_choice": 2, "cell": {"a": 7.698}, "sites": [["Sr", "8a", 0.125, 0.125, 0.125], [{"Rh": 0.5, "Ir": 0.5}, "16d", 0.5, 0.5, 0.5]], "relaxed_in": "r²SCAN", "starting_structure": "one between the relaxed SrRh2 and SrIr2, both begun in the structure of SrRh2, which is a measured one from the Crystallography Open Database"}, "values": {"mixing_energy_meV_per_atom": -4.4, "interaction_parameter_eV_per_shared_site": -0.027, "formation_energy_eV_per_atom": -0.307, "net_spin_moment_μB_per_atom": 0.18, "mean_sizes_of_spin_moments_in_atomic_spheres_μB": {"Rh": 0.32, "Ir": 0.26}, "density_g_per_cm3": 11.14, "volume_Å3_per_atom": 19.01, "volume_above_vegards_law_percent": 0.0, "mean_nearest_neighbour_distances_Å": {"Rh–Rh": 2.74, "Rh–Ir": 2.72, "Ir–Ir": 2.7}}, "ground_state": {"method": "r²SCAN", "program": "dft", "energy_above_hull_meV_per_atom": 21}, "notes_on_the_results": {"notes": ["Among measured and predicted phases the hull is of SrIr2 (P4_132) and SrRh2 (Fd-3m), and lies 25 meV per atom below the end members in this structure, from which the mixing energy is taken.", "The mixing energy takes the end members on their usual meshes, and would be −6.3 meV per atom with them on the cell's own k-points. In our tests on small cells of metals, the k-points left errors of up to 4 meV per atom in the mixing energy.", "The cell's spins were started in the ferromagnetic order that was found for SrRh2, but any on Ir as they lie in SrIr2. No other start was tried, so a lower state may exist, and a real alloy's spins may be disordered. The mixing energy is taken from each end member's own lowest state, which for SrIr2 is ferromagnetic.", "Spin–orbit coupling is left out, though it is strong on Ir and Rh, and can change or remove the moments, and with them the order and any gap.", "The structure is the supercell's average, in SrRh2's symmetry, and the atoms lie up to 0.06 Å from its sites. A learned potential took the relaxation's first steps, and DFT finished it.", "Another structure of this formula, one from Alexandria in space group Imma, lies 5 meV per atom below the crystal. That structure has a formation energy of −0.312 eV per atom and 19.0 Å³ per atom, and is listed with 6 atoms in its primitive cell. On its own mesh of k-points, that structure's gap is zero in r²SCAN."]}, "run_times": {"this_property": ["The learned potential PET-MAD, first guess at the structure, which DFT may not use, 2 runs (6 atoms): 11 s each on 4 vCPUs (AMD EPYC).", "r²SCAN single point, 11 runs: from 5 s (6 atoms, 7×7×7 k-mesh, light settings) to 26 s (12 atoms, 216 k-points, spin-polarised, light settings) on 4 vCPUs (AMD EPYC), summing to 2.1 min.", "r²SCAN single point (12 atoms, 256 k-points, spin-polarised, light settings): 9 s on 16 vCPUs (AMD EPYC).", "r²SCAN relaxation (6 atoms, 7×7×7 k-mesh, spin-polarised, 4 steps): 11 s on 4 vCPUs (AMD EPYC).", "r²SCAN single point with band energies (6 atoms, 9×9×9 k-mesh, bands at 72 k-points, spin-polarised): 14 s on 4 vCPUs (AMD EPYC).", "r²SCAN single point, 12 runs: from 6 s (6 atoms, 7×7×7 k-mesh, light settings) to 41 s (12 atoms, 216 k-points, spin-polarised, light settings) on 4 vCPUs (Intel Xeon), summing to 3.8 min.", "r²SCAN single point, 2 runs (spin-polarised): 26 s (12 atoms, 256 k-points, light settings) and 9.2 min (48 atoms, 5×5×5 k-mesh) on 16 vCPUs (Intel Xeon).", "r²SCAN relaxation (6 atoms, 7×7×7 k-mesh, spin-polarised, 4 steps): 23 s on 4 vCPUs (Intel Xeon).", "r²SCAN relaxation (48 atoms, 48 k-points, spin-polarised, 4 steps): 8.8 min on 16 vCPUs (Intel Xeon).", "r²SCAN single point with band energies (6 atoms, 9×9×9 k-mesh, bands at 72 k-points, spin-polarised): 25 s on 4 vCPUs (Intel Xeon).", "The learned potential PET-OMat, relaxations of the shaken end members, with the choice of their supercell (48 atoms): 26 s on 4 vCPUs (Intel Xeon).", "icet and the learned potential PET-OMat, search for a special quasirandom structure, and its relaxation to start DFT from (48 atoms): 20 s on 4 vCPUs (Intel Xeon).", "Together these used 5.5 vCPU-hours.", "Its runs, timed or not, include those on its pure end members."]}}